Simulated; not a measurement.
{"formula": "ZrNbO4", "space_group": "C2/m", "property": "phonon spectrum", "method": {"name": "harmonic phonons by finite displacements in r²SCAN", "program": "Our DFT code for the forces and phonopy 4.13 for the interpolation, with our own scripts for the force constants and sums", "known_error": "In our tests of r²SCAN, 11 of 136 crystals with a measured structure had an imaginary mode, and in 7 crystals whose lowest mode was at 20i to 73i cm⁻¹, VASP's lay within 9 cm⁻¹ of it."}, "notes": ["The force constants are from frozen waves at 6 distinct wavevectors, on a superlattice that is at least 7 Å across.", "The LO–TO splitting is from Born charges and ε∞ found by perturbation theory in our DFT code with r²SCAN.", "The optical frequencies at Γ are without the shift of the longitudinal modes.", "The zone's boundary is listed only where a wave doubles the cell.", "The dispersion's lines are in the reciprocal axes of the conventional cell, and run from Γ up to the wave that doubles the primitive cell. A point with * is interpolated, which is least sure for the lowest branches, and can make a real mode imaginary. At ζ = 0 the longitudinal modes have their shift for that direction. On a superlattice under 10 Å across, a low mode with * can be off by half or more, as one was in our test of HfVGe.", "A negative frequency is an imaginary one.", "Wavevectors q are in the reciprocal axes of the conventional cell."], "caution": "Some of these results are doubtful; see the notes after them.", "values": {"has_imaginary_modes": true, "most_imaginary_frequency_cm-1": -112, "most_imaginary_at": "q = (0, 0, 1/2)", "highest_frequency_cm-1": 919, "optical_frequencies_at_gamma_cm-1": [-108, 84, 140, 146, 157, 162, 178, 199, 210, 231, 237, 247, 264, 272, 280, 311, 324, 334, 366, 386, 423, 446, 451, 458, 458, 469, 473, 585, 630, 633, 658, 784, 816], "highest_longitudinal_frequency_at_gamma_cm-1": 919, "frequencies_at_zone_boundary_cm-1": {"q = (0, 0, 1/2)": [-112, 46, 56, 87, 120, 121, 125, 144, 174, 179, 206, 210, 220, 232, 245, 258, 284, 284, 291, 330, 361, 370, 398, 402, 449, 451, 458, 460, 467, 490, 584, 630, 684, 723, 775, 915], "q = (1, 0, 1/2)": [-101, 73, 89, 98, 123, 151, 155, 158, 174, 176, 200, 204, 212, 226, 252, 258, 279, 294, 303, 311, 343, 382, 390, 437, 439, 450, 456, 470, 483, 499, 585, 630, 684, 757, 819, 836], "q = (1, 0, 0)": [-96, 51, 87, 102, 107, 112, 160, 170, 170, 185, 201, 206, 206, 231, 238, 255, 289, 292, 306, 321, 347, 372, 406, 446, 449, 454, 454, 456, 473, 539, 585, 630, 636, 657, 829, 838], "q = (1/2, 1/2, 0)": [88, 105, 118, 140, 147, 161, 180, 184, 201, 222, 250, 278, 290, 296, 299, 302, 305, 334, 339, 346, 363, 366, 381, 383, 392, 396, 429, 442, 601, 611, 635, 657, 726, 759, 816, 835], "q = (1/2, 1/2, 1/2)": [96, 120, 136, 138, 145, 170, 178, 193, 208, 229, 235, 263, 275, 290, 299, 299, 309, 333, 340, 350, 354, 358, 365, 389, 390, 406, 438, 455, 606, 617, 631, 663, 722, 774, 817, 846]}, "dispersion_cm-1": {"(ζ, 0, 0)": {"ζ = 0": [-108, 0, 0, 0, 84, 140, 146, 157, 162, 178, 199, 211, 232, 237, 258, 264, 275, 280, 311, 334, 335, 366, 423, 429, 446, 455, 458, 469, 473, 529, 585, 630, 634, 658, 816, 841], "ζ = 1/2*": [-103, 35, 41, 93, 94, 128, 141, 160, 166, 184, 201, 204, 230, 234, 244, 264, 275, 288, 308, 331, 341, 370, 413, 436, 442, 456, 457, 469, 471, 534, 585, 630, 636, 657, 822, 840], "ζ = 1": [-96, 51, 87, 102, 107, 112, 160, 170, 170, 185, 201, 206, 206, 231, 238, 255, 289, 292, 306, 321, 347, 372, 406, 446, 449, 454, 454, 456, 473, 539, 585, 630, 636, 657, 829, 838]}, "(0, ζ, 0)": {"ζ = 0": [0, 0, 0, 84, 109, 140, 146, 157, 162, 178, 211, 231, 237, 239, 247, 263, 272, 280, 311, 324, 334, 366, 386, 423, 446, 451, 458, 469, 473, 584, 630, 633, 658, 756, 784, 816], "ζ = 1/2*": [89, 103, 120, 142, 148, 165, 173, 186, 199, 226, 247, 278, 282, 298, 298, 303, 313, 338, 341, 343, 352, 366, 383, 390, 391, 395, 429, 442, 601, 609, 637, 657, 727, 759, 812, 837], "ζ = 1": [-96, 51, 87, 102, 107, 112, 160, 170, 170, 185, 201, 206, 206, 231, 238, 255, 289, 292, 306, 321, 347, 372, 406, 446, 449, 454, 454, 456, 473, 539, 585, 630, 636, 657, 829, 838]}, "(0, 0, ζ)": {"ζ = 0": [-108, 0, 0, 0, 84, 140, 146, 157, 162, 178, 199, 211, 231, 237, 257, 270, 276, 280, 311, 334, 338, 366, 406, 423, 446, 454, 458, 469, 471, 473, 585, 630, 658, 710, 816, 919], "ζ = 1/4*": [-110, 30, 34, 85, 97, 134, 137, 156, 160, 171, 198, 206, 229, 241, 256, 258, 275, 284, 304, 332, 348, 368, 394, 423, 447, 450, 459, 462, 468, 485, 585, 630, 669, 716, 799, 917], "ζ = 1/2": [-112, 46, 56, 87, 120, 121, 125, 144, 174, 179, 206, 210, 220, 232, 245, 258, 284, 284, 291, 330, 361, 370, 398, 402, 449, 451, 458, 460, 467, 490, 584, 630, 684, 723, 775, 915]}}, "density_of_states": {"bin_width_cm-1": 50, "percent_of_modes": [1, 4, 8, 12, 10, 12, 10, 9, 8, 4, 1, 3, 5, 3, 2, 2, 3, 1, 0], "percent_imaginary": 0.7}, "mean_frequency_cm-1": null, "zero_point_energy_meV_per_atom": null, "vibrational_entropy_J_per_K_mol_atoms": null, "isochoric_heat_capacity_J_per_K_mol_atoms": null}, "structure": {"cell": {"a": 13.451, "b": 3.884, "c": 6.87, "beta": 110.43}, "sites": [["Zr", "4i", 0.1924, 0, 0.2674], ["Nb", "4i", 0.0924, 0, 0.6643], ["O", "4i", 0.0561, 0, 0.334], ["O", "4i", 0.1416, 0, 0.9729], ["O", "4i", 0.2578, 0, 0.6501], ["O", "4i", 0.3732, 0, 0.3351]], "relaxed_in": "r²SCAN", "starting_structure": "a calculated one from the Open Quantum Materials Database"}, "ground_state": {"method": "r²SCAN", "program": "our DFT code", "energy_above_hull_meV_per_atom": 110, "magnetic_order": "none"}, "notes_on_the_results": {"notes": ["There are imaginary modes at 4 of the 6 wavevectors that were calculated. The lowest calculated mode is 112i cm⁻¹ at q = (0, 0, 1/2). It has 60% of its kinetic energy on O and 38% on Nb, and moves the atoms mostly along b. O moves furthest. So the crystal would distort at 0 K, unless zero-point motion prevents it. Heat can make such a structure stable, which harmonic phonons can't show.", "The sums over the modes don't count as values, since they need every mode to be real. With every imaginary mode, which is 0.7% of all, taken as a real one of the same size, the sums over the zone give a mean frequency of 359 cm⁻¹, a zero-point energy of 66.8 meV per atom, and at 298 K an entropy of 19.2 and a heat capacity of 19.1 J/(K·mol of atoms).", "The remaining notes are on the crystal's structure and ground state.", "Another structure of this formula, one from the Materials Project in space group C2/c, lies 30 meV per atom below the crystal.", "In r²SCAN, a gap as narrow as this crystal's is often half the real one, or less."]}, "run_times": {"this_property": ["Our DFT code, r²SCAN single point, 97 runs: from 14 s (12 atoms, 384 k-points) to 49 s (24 atoms, 192 k-points) on 16 vCPUs (AMD EPYC), summing to 52 min.", "Our DFT code, r²SCAN DFPT permittivity and Born charges with their ground state (12 atoms, 240 k-points, further k-points of its own for the field's response): 2.6 min on 4 vCPUs (Intel Xeon 6975P-C).", "phonopy, phonon spectrum and thermal properties from given force constants (12 atoms): 5 s on 4 vCPUs (AMD EPYC).", "phonopy, phonon density of states from given force constants (12 atoms): 3 s on 4 vCPUs (AMD EPYC).", "phonopy, phonon dispersion from given force constants (12 atoms): 2 s on 4 vCPUs (AMD EPYC).", "Together these used 14 vCPU-hours."]}}